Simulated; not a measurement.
{"formula": "AgSb(SO4)2", "space_group": "R-3", "property": "Seebeck coefficient against doping and temperature", "of": {"carriers": "electrons"}, "method": {"name": "Boltzmann equation at a constant relaxation time, on r²SCAN's bands with spin–orbit coupling", "program": "The DFT code and BoltzTraP2 26.3.1", "known_error": "In our only tests with gaps over 1 eV in r²SCAN, on three oxides and TiCoSb, whose gaps reach 2.2 eV, it fell short of all 14 measured coefficients, typically by a third."}, "notes": ["BoltzTraP2 interpolated the bands from 215 k-points that symmetry leaves distinct, and misses further points near the edges by about 1 meV.", "Each mass is that of one parabolic band with as many electrons and the same conductivity or Seebeck coefficient.", "The values without an axis are for grains of all orientations side by side.", "While one sign of carrier conducts, the coefficient depends on how the relaxation time changes with energy, and not on its length. The second set of values has scattering in proportion to the density of states, which in doped crystals missed measurements by more, nearly always falling short, and sometimes had the wrong sign.", "The highest power factor is sought among the dopings of 10¹⁷ to 10²¹ per cm³ that give the coefficient the carriers' own sign, and leave the Fermi level within 0.5 eV of the gap.", "Doping only moves the Fermi level in the static crystal's bands, which is crude at 10²¹ per cm³. Phonon drag and polarons are left out, and whether the crystal can be so doped or so heated isn't calculated.", "The remaining notes are on the crystal's structure and ground state.", "r²SCAN puts Cu's and Ag's filled d levels too high, so such a compound's gap is typically 0.8 to 1.5 eV too narrow, and can close."], "values": {"net_doping_per_cm3": [1e+18, 1e+19, 1e+20, 1e+21], "seebeck_coefficient_microvolt_per_K": {"300 K": [-449, -256, -95, -27], "600 K": [-544, -348, -166, -52], "900 K": [-610, -413, -224, -79]}, "seebeck_coefficient_with_scattering_by_density_of_states_microvolt_per_K": {"300 K": [-394, -204, -54, 52], "600 K": [-482, -286, -104, 42], "900 K": [-542, -344, -154, 11]}, "seebeck_coefficient_by_axis_microvolt_per_K": {"a": {"300 K": [-449, -256, -95, -31], "600 K": [-545, -348, -166, -56], "900 K": [-612, -415, -226, -82]}, "c": {"300 K": [-449, -256, -95, -16], "600 K": [-543, -346, -163, -41], "900 K": [-606, -409, -219, -69]}}, "conductivity_over_relaxation_time_1e18_per_ohm_m_s": {"300 K": [0.037, 0.37, 3.3, 16], "600 K": [0.032, 0.31, 2.8, 14], "900 K": [0.023, 0.22, 2.0, 11]}, "conductivity_over_relaxation_time_by_axis_1e18_per_ohm_m_s": {"a": {"300 K": [0.04, 0.39, 3.6, 17], "600 K": [0.034, 0.34, 3.1, 15], "900 K": [0.024, 0.24, 2.2, 12]}, "c": {"300 K": [0.032, 0.32, 2.9, 13], "600 K": [0.027, 0.27, 2.4, 11], "900 K": [0.019, 0.19, 1.7, 8.6]}}, "fermi_level_above_the_conduction_band_bottom_eV": {"300 K": [-0.07, -0.01, 0.1, 0.33], "600 K": [-0.2, -0.08, 0.06, 0.29], "900 K": [-0.37, -0.19, 0.0, 0.24]}, "conductivity_mass_in_electron_masses": {"300 K": [0.76, 0.77, 0.84, 1.8], "600 K": [0.89, 0.9, 0.99, 2.1], "900 K": [1.2, 1.3, 1.4, 2.6]}, "seebeck_mass_in_electron_masses": {"300 K": [0.71, 0.71, 0.73, 0.91], "600 K": [0.74, 0.74, 0.76, 0.88], "900 K": [0.83, 0.83, 0.85, 0.91]}, "highest_power_factor_over_relaxation_time_1e10_W_per_m_K2_s": {"300 K": 3.3, "600 K": 7.8, "900 K": 11}, "doping_at_that_power_factor_per_cm3": {"300 K": 5e+19, "600 K": 1e+20, "900 K": 2e+20}, "seebeck_coefficient_at_that_power_factor_microvolt_per_K": {"300 K": -138, "600 K": -155, "900 K": -171}, "gap_of_these_bands_eV": 3.67}, "structure": {"cell": {"a": 4.975, "c": 21.549}, "sites": [["Ag", "3a", 0, 0, 0], ["Sb", "3b", 0, 0, 0.5], ["S", "6c", 0, 0, 0.2548], ["O", "6c", 0, 0, 0.3219], ["O", "18f", 0.017, 0.2899, 0.7699]], "relaxed_in": "r²SCAN", "starting_structure": "a calculated one from the Alexandria database"}, "ground_state": {"method": "r²SCAN", "program": "dft", "energy_above_hull_meV_per_atom": 52, "magnetic_order": "none"}, "notes_on_the_results": {"notes": ["The bands have a gap of 3.67 eV, against a gap of 3.74 eV without spin–orbit coupling.", "Within 0.3 eV of their bottom, the conduction bands have minima at the zone-boundary point k = (0, 0, 1.5) (one valley). Here k is in the reciprocal axes of the conventional cell. Valleys with a barrier of under 15 meV between them count as one."]}, "run_times": {"this_property": ["r²SCAN+SOC single point with band energies, 3 runs (12 atoms, 81 k-points): from 7 s (bands at 3 k-points) to 56 s (bands at 206 k-points) on 16 vCPUs (Intel Xeon), summing to 75 s.", "BoltzTraP2, band interpolation and Boltzmann transport (12 atoms, 11 bands, 215 irreducible k-points): 9 s on 4 vCPUs (AMD EPYC).", "BoltzTraP2, band interpolation and search for valleys (12 atoms, 11 bands, 215 irreducible k-points): 2 s on 4 vCPUs (AMD EPYC).", "Together these used 21 vCPU-minutes."]}}